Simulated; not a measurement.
{"series": "Ions by the loss of OH from RuFₙ(OH), in the gas", "what_changes": "the number of F ligands, n", "about": "These values are gathered from the members' own records, and the series may have further members that aren't given here. A pair of members is compared in the methods that have both. The methods disagree on it if two put it in opposite orders, each by more than any stated margin, and it's otherwise too close to tell if one is within that margin. Signs are counted likewise. A percentage is null where the mean size is within the margin. Agreement between methods doesn't show that they're right.", "quantities": [{"quantity": "the threshold at 0 K of dissociative attachment, with the electron on what is lost, in eV", "methods_and_checks": ["A threshold is the least energy that an electron has to bring for the parts at rest, with no barrier or resonance calculated, and a negative one means that the step gives out energy. Single points in PySCF, in a triple-zeta basis with diffuse functions (quadruple zeta for CCSD(T)), on ωB97X-D3(BJ) structures, with a shared spin–orbit shift and, unless the value is vertical, zero-point energy. A member may never have been made. Each ion has the lowest form that any start reached. Other isomers weren't searched for, and may lie lower. Thresholds of attachment aren't checked against measurements."], "members": [{"member": "e⁻ + Ru(OH) → Ru + OH⁻", "note": "One determinant may give only part of the spin–orbit lowering of the free Ru, so thresholds that produce it may be too high.", "ωB97M-V": 1.75, "PBE0-D3(BJ)": 1.61, "r²SCAN-D4": 1.74, "B2GP-PLYP-D3(BJ)": 1.52, "CCSD(T)": 1.48}, {"member": "e⁻ + RuF(OH) → RuF + OH⁻", "ωB97M-V": 2.23, "PBE0-D3(BJ)": 2.49, "r²SCAN-D4": 2.66, "B2GP-PLYP-D3(BJ)": 2.38, "CCSD(T)": 2.48}, {"member": "e⁻ + RuF2(OH) → RuF2 + OH⁻", "ωB97M-V": 0.71, "PBE0-D3(BJ)": 0.85, "r²SCAN-D4": 1.06, "B2GP-PLYP-D3(BJ)": 0.66, "CCSD(T)": 0.62}, {"member": "e⁻ + RuF3(OH) → RuF3 + OH⁻", "note": "The singlet of RuF3(OH) lies too close to its quintet to be sure of its spin.", "ωB97M-V": 0.82, "PBE0-D3(BJ)": 1.15, "r²SCAN-D4": 1.52, "B2GP-PLYP-D3(BJ)": 1.02, "CCSD(T)": 1.01}], "agreement": {"margin": 0.05, "all methods": {"on_each_member's_sign": {"agree": 4, "disagree": 0}, "on_each_pair's_order": {"agree": 6, "disagree": 0}}, "PBE0-D3(BJ) against ωB97M-V": {"on_each_member's_sign": {"agree": 4, "disagree": 0}, "on_each_pair's_order": {"agree": 6, "disagree": 0}, "mean_difference": 0.148, "mean_absolute_difference_as_percent_of_the_mean_size": 15.8, "mean_absolute_difference_in_changes_between_members_as_percent_of_their_mean_size": 27.9}, "r²SCAN-D4 against ωB97M-V": {"on_each_member's_sign": {"agree": 4, "disagree": 0}, "on_each_pair's_order": {"agree": 6, "disagree": 0}, "mean_difference": 0.368, "mean_absolute_difference_as_percent_of_the_mean_size": 27.0, "mean_absolute_difference_in_changes_between_members_as_percent_of_their_mean_size": 40.3}, "B2GP-PLYP-D3(BJ) against ωB97M-V": {"on_each_member's_sign": {"agree": 4, "disagree": 0}, "on_each_pair's_order": {"agree": 6, "disagree": 0}, "mean_difference": 0.0175, "mean_absolute_difference_as_percent_of_the_mean_size": 11.4, "mean_absolute_difference_in_changes_between_members_as_percent_of_their_mean_size": 27.1}, "CCSD(T) against ωB97M-V": {"on_each_member's_sign": {"agree": 4, "disagree": 0}, "on_each_pair's_order": {"agree": 6, "disagree": 0}, "mean_difference": 0.02, "mean_absolute_difference_as_percent_of_the_mean_size": 14.5, "mean_absolute_difference_in_changes_between_members_as_percent_of_their_mean_size": 33.5}}}, {"quantity": "the threshold at 0 K of dissociative ionisation, in eV", "methods_and_checks": ["A threshold is the least energy that an electron has to bring for the parts at rest, with no barrier or resonance calculated, and a negative one means that the step gives out energy. Single points in PySCF, in a triple-zeta basis with diffuse functions (quadruple zeta for CCSD(T)), on ωB97X-D3(BJ) structures, with a shared spin–orbit shift and, unless the value is vertical, zero-point energy. A member may never have been made. Each ion has the lowest form that any start reached. Other isomers weren't searched for, and may lie lower. The check that follows covers only the members that are marked as within it. On 16 measured thresholds of dissociative ionisation (of halomethanes, three hydrides and three carbonyls), ωB97M-V is off by a mean of 0.25 eV (2.1%), which passes the limit of 3% that was set beforehand, as do its trends."], "members": [{"member": "e⁻ + Ru(OH) → Ru⁺ + OH + 2 e⁻", "note": "One determinant may give only part of the spin–orbit lowering of the free Ru⁺, so thresholds that produce it may be too high.", "ωB97M-V": 10.33, "PBE0-D3(BJ)": 10.5, "r²SCAN-D4": 10.86, "B2GP-PLYP-D3(BJ)": 10.41, "CCSD(T)": 10.47}, {"member": "e⁻ + RuF(OH) → RuF⁺ + OH + 2 e⁻", "ωB97M-V": 12.25, "PBE0-D3(BJ)": 12.28, "r²SCAN-D4": 12.43, "B2GP-PLYP-D3(BJ)": 12.32, "CCSD(T)": 12.4}, {"member": "e⁻ + RuF2(OH) → RuF2⁺ + OH + 2 e⁻", "ωB97M-V": 12.7, "PBE0-D3(BJ)": 12.73, "r²SCAN-D4": 12.89, "B2GP-PLYP-D3(BJ)": 12.79, "CCSD(T)": 12.89}, {"member": "e⁻ + RuF3(OH) → RuF3⁺ + OH + 2 e⁻", "note": "The methods disagree on the spin of RuF3⁺: the quintet is lower in PBE0-D3(BJ) and r²SCAN-D4, by up to 0.10 eV. The relaxed RuF3⁺ is taken as the triplet in every method. The singlet of RuF3(OH) lies too close to its quintet to be sure of its spin.", "ωB97M-V": 13.24, "PBE0-D3(BJ)": 13.33, "r²SCAN-D4": 13.47, "B2GP-PLYP-D3(BJ)": 13.34, "CCSD(T)": 13.49}], "agreement": {"margin": 0.05, "all methods": {"on_each_member's_sign": {"agree": 4, "disagree": 0}, "on_each_pair's_order": {"agree": 6, "disagree": 0}}, "PBE0-D3(BJ) against ωB97M-V": {"on_each_member's_sign": {"agree": 4, "disagree": 0}, "on_each_pair's_order": {"agree": 6, "disagree": 0}, "mean_difference": 0.08, "mean_absolute_difference_as_percent_of_the_mean_size": 0.7, "mean_absolute_difference_in_changes_between_members_as_percent_of_their_mean_size": 5.2}, "r²SCAN-D4 against ωB97M-V": {"on_each_member's_sign": {"agree": 4, "disagree": 0}, "on_each_pair's_order": {"agree": 6, "disagree": 0}, "mean_difference": 0.283, "mean_absolute_difference_as_percent_of_the_mean_size": 2.3, "mean_absolute_difference_in_changes_between_members_as_percent_of_their_mean_size": 11.9}, "B2GP-PLYP-D3(BJ) against ωB97M-V": {"on_each_member's_sign": {"agree": 4, "disagree": 0}, "on_each_pair's_order": {"agree": 6, "disagree": 0}, "mean_difference": 0.085, "mean_absolute_difference_as_percent_of_the_mean_size": 0.7, "mean_absolute_difference_in_changes_between_members_as_percent_of_their_mean_size": 1.1}, "CCSD(T) against ωB97M-V": {"on_each_member's_sign": {"agree": 4, "disagree": 0}, "on_each_pair's_order": {"agree": 6, "disagree": 0}, "mean_difference": 0.183, "mean_absolute_difference_as_percent_of_the_mean_size": 1.5, "mean_absolute_difference_in_changes_between_members_as_percent_of_their_mean_size": 4.0}}}, {"quantity": "the threshold at 0 K of dissociative attachment, with the electron on what remains, in eV", "methods_and_checks": ["A threshold is the least energy that an electron has to bring for the parts at rest, with no barrier or resonance calculated, and a negative one means that the step gives out energy. Single points in PySCF, in a triple-zeta basis with diffuse functions (quadruple zeta for CCSD(T)), on ωB97X-D3(BJ) structures, with a shared spin–orbit shift and, unless the value is vertical, zero-point energy. A member may never have been made. Each ion has the lowest form that any start reached. Other isomers weren't searched for, and may lie lower. Thresholds of attachment aren't checked against measurements."], "members": [{"member": "e⁻ + Ru(OH) → Ru⁻ + OH", "note": "One determinant may give only part of the spin–orbit lowering of the free Ru⁻, so thresholds that produce it may be too high.", "ωB97M-V": 2.5, "PBE0-D3(BJ)": 2.42, "r²SCAN-D4": 2.51, "B2GP-PLYP-D3(BJ)": 2.4, "CCSD(T)": 2.23}, {"member": "e⁻ + RuF(OH) → RuF⁻ + OH", "ωB97M-V": 2.8, "PBE0-D3(BJ)": 2.82, "r²SCAN-D4": 2.82, "B2GP-PLYP-D3(BJ)": 2.79, "CCSD(T)": 2.7}, {"member": "e⁻ + RuF2(OH) → RuF2⁻ + OH", "ωB97M-V": 0.39, "PBE0-D3(BJ)": 0.6, "r²SCAN-D4": 0.8, "B2GP-PLYP-D3(BJ)": 0.4, "CCSD(T)": 0.39}, {"member": "e⁻ + RuF3(OH) → RuF3⁻ + OH", "note": "The singlet of RuF3(OH) lies too close to its quintet to be sure of its spin.", "ωB97M-V": -0.47, "PBE0-D3(BJ)": -0.06, "r²SCAN-D4": 0.46, "B2GP-PLYP-D3(BJ)": -0.27, "CCSD(T)": -0.32}], "agreement": {"margin": 0.05, "all methods": {"on_each_member's_sign": {"agree": 3, "disagree": 1}, "on_each_pair's_order": {"agree": 6, "disagree": 0}}, "PBE0-D3(BJ) against ωB97M-V": {"on_each_member's_sign": {"agree": 4, "disagree": 0}, "on_each_pair's_order": {"agree": 6, "disagree": 0}, "mean_difference": 0.14, "mean_absolute_difference_as_percent_of_the_mean_size": 11.7, "mean_absolute_difference_in_changes_between_members_as_percent_of_their_mean_size": 13.9}, "r²SCAN-D4 against ωB97M-V": {"on_each_member's_sign": {"agree": 3, "disagree": 1}, "on_each_pair's_order": {"agree": 6, "disagree": 0}, "mean_difference": 0.342, "mean_absolute_difference_as_percent_of_the_mean_size": 22.2, "mean_absolute_difference_in_changes_between_members_as_percent_of_their_mean_size": 26.4}, "B2GP-PLYP-D3(BJ) against ωB97M-V": {"on_each_member's_sign": {"agree": 4, "disagree": 0}, "on_each_pair's_order": {"agree": 6, "disagree": 0}, "mean_difference": 0.025, "mean_absolute_difference_as_percent_of_the_mean_size": 5.2, "mean_absolute_difference_in_changes_between_members_as_percent_of_their_mean_size": 7.7}, "CCSD(T) against ωB97M-V": {"on_each_member's_sign": {"agree": 4, "disagree": 0}, "on_each_pair's_order": {"agree": 6, "disagree": 0}, "mean_difference": -0.055, "mean_absolute_difference_as_percent_of_the_mean_size": 8.4, "mean_absolute_difference_in_changes_between_members_as_percent_of_their_mean_size": 11.4}}}]}